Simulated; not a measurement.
{"formula": "CsHgPaCl6", "space_group": "P-31c", "property": "electric field gradients and quadrupole couplings", "method": {"name": "r²SCAN+rVV10", "program": "dft", "known_error": "These runs use's own PAW data, which differ from the ground state's."}, "notes": ["The gradients are for atoms at rest. Vzz is the tensor's principal value of largest size. A coupling is the size of eQVzz/h, for the isotope's tabulated quadrupole moment Q (Stone, IAEA, INDC(NDS)-0833, 2021).", "Spin–orbit coupling is left out, which can move the gradients at and beside Hg and Pa. In our tests it moved some heavy elements' by next to nothing, and Bi's in Bi₂Se₃ by over half.", "We haven't compared a gradient at Hg with measurement, so the known error doesn't cover it.", "The remaining notes are on the crystal's structure and ground state.", "Few compounds of Pa have been made, so a missing competing phase is likelier than usual.", "Where empty 5f levels set the gap, that in r²SCAN+rVV10 can be far narrower than a hybrid functional's, and we haven't tested it against measurement.", "With spin–orbit coupling a gap in r²SCAN+rVV10 is usually too narrow, so it needn't be nearer the real one than the gap without."], "caution": "Some of these results are doubtful; see the notes after them.", "values": {"sites": {"Cs": {"Vzz_1e21_V_per_m2": -1.54, "asymmetry": 0.0, "isotope": "133Cs", "quadrupole_coupling_size_MHz": 0.128, "highest_NQR_line_MHz": 0.027}, "Hg": {"Vzz_1e21_V_per_m2": 2.52, "asymmetry": 0.0, "Vzz_axis": "along c", "isotope": "201Hg", "quadrupole_coupling_size_MHz": 23.5, "highest_NQR_line_MHz": 11.8}, "Pa": {"Vzz_1e21_V_per_m2": 2.57, "asymmetry": 0.0}, "Cl": {"Vzz_1e21_V_per_m2": 3.44, "asymmetry": 0.84, "isotope": "35Cl", "quadrupole_coupling_size_MHz": 6.81, "highest_NQR_line_MHz": 3.78}}}, "structure": {"cell": {"a": 8.891, "c": 9.37}, "sites": [["Cs", "2c", "1/3", "2/3", 0.25], ["Hg", "2b", 0, 0, 0], ["Pa", "2d", "2/3", "1/3", 0.25], ["Cl", "12i", 0.1072, 0.4241, 0.5935]], "relaxed_in": "r²SCAN+rVV10", "starting_structure": "a calculated one from the Alexandria database"}, "ground_state": {"method": "r²SCAN+rVV10", "program": "dft", "energy_above_hull_meV_per_atom": 99, "magnetic_order": "none"}, "notes_on_the_results": {"notes": ["Where the asymmetry is near 1, Vzz's sign and axis say little.", "The remaining notes are on the crystal's structure and ground state.", "The crystal's relaxation moved far from the starting structure.", "The crystal's strongest bonds, judged by their lengths, formed layers before its relaxation, and now form a three-dimensional network."]}, "run_times": {"this_property": ["r²SCAN+rVV10 single point with electric field gradients (18 atoms, 81 k-points): 54 s on 4 vCPUs (Intel Xeon)."]}}